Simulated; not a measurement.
{"formula": "YMgPdPt", "space_group": "F-43m", "property": "relaxed structure and formation energy", "method": {"name": "r²SCAN", "program": "our DFT code", "known_error": "On alloys and other crystals with few anions or none in our tests, it missed measured formation enthalpies by 0.05 eV per atom and volumes by 1.5% on average. Its competing phases and elements may have used any of our builds. Put on one zero, their energies agreed within 0.13 meV per atom in nine of ten, but about one magnetic run in fifty ended in another state."}, "notes": ["A learned potential took the relaxation's first steps, and DFT finished it. No distortion of lower symmetry was looked for, except any that an order of spins or orbitals brings, so the crystal may be unstable against one.", "The values with spin–orbit coupling rest on a further run, with no atom moved. All the others leave it out. In our tests on six compounds, our DFT code and VASP differed by 0.01 eV per atom on average in the coupling's effect on the formation energy.", "The hull is built from a list of measured and predicted phases of these elements, in the same method. Most of those were relaxed by a learned potential and then loosely by DFT, which in a few left the potential's cell as it was.", "In our tests the cohesive energies of 22 transition metals missed by 0.4 eV per atom on average, and a compound carries its elements' errors in proportion.", "The states at the Fermi level are averaged over about 0.1 eV.", "The formation energy is relative to hcp Y (ferromagnetic in r²SCAN, unlike the real metal; the moments lower that metal by about 40 meV per Y atom), hcp Mg, fcc Pd (ferromagnetic in r²SCAN, unlike the real metal; the moments lower that metal by about 10 meV per Pd atom) and fcc Pt.", "Our list of phases has no other structure of this formula, so none was compared."], "values": {"formation_energy_eV_per_atom": -0.952, "energy_above_hull_meV_per_atom": 82, "cohesive_energy_eV_per_atom": 4.86, "band_gap_eV": 0.0, "states_at_fermi_level_per_eV_per_atom": 0.51, "unenhanced_sommerfeld_coefficient_mJ_per_K2_per_mol_of_atoms": 1.21, "density_g_per_cm3": 9.18, "volume_Å3_per_atom": 18.76, "magnetic_order": "none", "formation_energy_with_spin_orbit_eV_per_atom": -0.932, "band_gap_with_spin_orbit_eV": 0.0, "states_at_fermi_level_with_spin_orbit_per_eV_per_atom": 0.53, "dimensions_of_bonding": 3, "is_polar": false, "nearest_neighbours_Å": {"Mg–Pd": 2.9, "Y–Pd": 2.9, "Y–Pt": 2.9}, "neighbours": {"Y": "4 Pt at 2.90 Å, 4 Pd at 2.90 Å and 6 Mg at 3.35 Å", "Mg": "4 Pd at 2.90 Å, 4 Pt at 2.90 Å and 6 Y at 3.35 Å", "Pd": "4 Y at 2.90 Å, 4 Mg at 2.90 Å and 6 Pt at 3.35 Å", "Pt": "4 Y at 2.90 Å, 4 Mg at 2.90 Å and 6 Pd at 3.35 Å"}, "lowest_mixture_of_other_formulas": [{"formula": "MgPd", "space_group": "Pm-3m", "share_of_atoms": 0.5, "formation_energy_eV_per_atom": -0.717, "structure_is_from": "the Materials Project"}, {"formula": "YPt", "space_group": "Pnma", "share_of_atoms": 0.5, "formation_energy_eV_per_atom": -1.351, "structure_is_from": "the Materials Project"}], "energy_above_that_mixture_meV_per_atom": 82}, "structure": {"cell": {"a": 6.695}, "sites": [["Y", "4a", 0, 0, 0], ["Mg", "4b", 0.5, 0.5, 0.5], ["Pd", "4c", 0.25, 0.25, 0.25], ["Pt", "4d", 0.75, 0.75, 0.75]], "relaxed_in": "r²SCAN", "before_relaxation": {"source": "a calculated one from the Alexandria database", "space_group": "F-43m", "cell": {"a": 6.746}, "sites": [["Y", "4a", 0, 0, 0], ["Mg", "4b", 0.5, 0.5, 0.5], ["Pd", "4c", 0.25, 0.25, 0.25], ["Pt", "4d", 0.75, 0.75, 0.75]]}}, "notes_on_the_results": {"notes": ["No lower state came from starting with parallel or opposed spins."]}, "run_times": {"relaxation_and_ground_state": ["The learned potential PET-MAD, first guess at the structure, which DFT may not use (4 atoms): 10 s on 4 vCPUs (Intel Xeon).", "Our DFT code, r²SCAN single point, 8 runs: from 4 s (4 atoms, 432 k-points, light settings) to 29 s (8 atoms, 216 k-points, spin-polarised, light settings) on 4 vCPUs (Intel Xeon), summing to 85 s.", "Our DFT code, r²SCAN relaxation, 2 runs (4 atoms, 4 steps): 10 s (8×8×8 k-mesh) and 30 s (14×14×14 k-mesh) on 4 vCPUs (Intel Xeon).", "Our DFT code, r²SCAN single point with band energies (4 atoms, 9×9×9 k-mesh, bands at 108 k-points): 15 s on 4 vCPUs (Intel Xeon).", "Our DFT code, r²SCAN single point with density of states (4 atoms, 12×12×12 k-mesh): 17 s on 4 vCPUs (Intel Xeon).", "Our DFT code, r²SCAN+SOC single point with density of states (4 atoms, 12×12×12 k-mesh): 12 s on 16 vCPUs (Intel Xeon).", "Together these used 14 vCPU-minutes."]}}